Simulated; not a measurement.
{"material": "amorphous Tb₀.₉Ta₀.₁O₁.₃₇N₀.₁₅ on GaN", "family": "amorphous insulators on GaN and silicon carbide", "design": {"channel": "GaN", "host": "Tb", "guest": "Ta", "share": 0.1, "nitrogen": 0.1}, "what": "one periodic stack of amorphous Tb₀.₉Ta₀.₁O₁.₃₇N₀.₁₅ and GaN(0001), with two interfaces", "formula": "Ga120Ta4Tb37H18N127O64", "method": "Quenched from the melt with the learned potential PET-MAD, and partly relaxed in r²SCAN (our DFT code) with the channel's inner planes held. The barriers use this stack's line-up, HSE06 edges for the channel, and dielectric-dependent PBE0 edges for the vibrating glass. The channel is two mirrored halves, whose backs are capped with hydrogen and face each other across a gap.", "check_against_measurements": {"summary": "Barriers for holes were compared with 18 photoemission values from three groups, mostly of simple oxides on GaN. A change of insulator within one group's values was 0.63 eV off, against 1.03 eV for predicting no change, but among the metal oxides alone it was hardly better than predicting no change. Barriers for electrons failed the same check (1.6 eV off, no better than no change), and oxynitrides, the interface's own dipole and the other properties are unchecked.", "properties": {"barrier for holes": {"bar": "missed, with an error in a change of 0.63 eV, where 0.5 was allowed and predicting no change gives 1.03", "least_change_taken_as_resolved": "0.65 eV"}}, "failed": {"barrier for electrons": "an error in a change of 1.63 eV, against a bar of 0.50 and 1.60 for predicting no change"}}, "known_limit": "Against 12 measured cases on GaN and SiC, ten of this method's conduction edges were within about 0.8 eV, as often high as low. MgO's was about 3 eV too low, and that of an oxide of Al and Ti 1.5 eV too high. So a change in the barrier for electrons between insulators was no better than predicting none. Where our DFT code holds a lanthanide's 4f shell in the core, it uses pslibrary's PAW files with an added f projector. That projector was set by agreement with VASP, so a repeat in VASP isn't wholly independent.", "caveats": ["The learned potential treated Tb as Y. DFT has Tb with its 4f shell in the core, so the edges leave out any 4f levels.", "By our own rule, a cell is partly crystallised if its cations' strongest Bragg peak is over half a perfect crystal's. Glassy ones have 0.15 to 0.4 of it, and some lie between.", "The hybrid's gaps of these glasses can miss those of real films by about 2 eV either way. Silica's is 9.9 eV against a measured 8.9 (Afanas'ev and Stesmans, 2000), and MgO's barriers on GaN are 2.3 eV for holes and 0.1 for electrons, against a measured 1.2 and 2.8 (Supardan and colleagues, 2019)."], "quench_ps": 13.8, "partly_crystallised": false, "strongest_bragg_peak_of_the_cations": 0.334, "barriers_ev": {"electrons": 1.763, "holes": -0.234}, "r2scan_gap_at_one_k_point_ev": 1.19, "largest_force_left_ev_angstrom": 0.234, "structure_from_learned_potential": {"lattice_angstrom": [[9.567, 5.524, 0.0], [-9.567, 5.524, 0.0], [0.0, 0.0, 45.947]], "sites_fractional": [["Ga", 0.9871, 0.4983, 0.6117], ["Ga", 0.1691, 0.8301, 0.6101], ["Ga", 0.9974, 0.9944, 0.6096], ["Ga", 0.1556, 0.331, 0.6108], ["Ga", 0.324, 0.6608, 0.6108], ["Ga", 0.3249, 0.1733, 0.611], ["Ga", 0.5033, 0.5008, 0.6002], ["Ga", 0.6514, 0.8302, 0.6131], ["Ga", 0.4993, 0.0152, 0.6157], ["Ga", 0.668, 0.3344, 0.6024], ["Ga", 0.8294, 0.6738, 0.6166], ["Ga", 0.8291, 0.1631, 0.6113], ["N", 0.1586, 0.6581, 0.5961], ["N", 0.3311, 0.0077, 0.5979], ["N", 0.1586, 0.1681, 0.5959], ["N", 0.3308, 0.4952, 0.5972], ["N", 0.4884, 0.8374, 0.5982], ["N", 0.4993, 0.3314, 0.5945], ["N", 0.6665, 0.672, 0.5968], ["N", 0.8255, 0.9921, 0.5977], ["N", 0.6657, 0.1667, 0.5962], ["N", 0.8269, 0.5083, 0.5966], ["N", 0.9979, 0.8275, 0.5972], ["N", 0.9926, 0.3337, 0.5968], ["Ga", 0.1654, 0.6656, 0.5541], ["Ga", 0.3337, 0.0007, 0.5552], ["Ga", 0.1653, 0.1666, 0.5539], ["Ga", 0.3302, 0.4995, 0.5531], ["Ga", 0.4984, 0.8346, 0.5554], ["Ga", 0.4986, 0.3306, 0.5516], ["Ga", 0.6713, 0.6715, 0.5537], ["Ga", 0.8323, 0.9987, 0.5549], ["Ga", 0.6662, 0.1636, 0.5534], ["Ga", 0.8352, 0.5039, 0.5538], ["Ga", 1.0, 0.8321, 0.5548], ["Ga", 0.9984, 0.3334, 0.5545], ["N", 0.0, 0.5, 0.5402], ["N", 0.1667, 0.8333, 0.5402], ["N", 0.0, 0.0, 0.5402], ["N", 0.1667, 0.3333, 0.5402], ["N", 0.3333, 0.6667, 0.5402], ["N", 0.3333, 0.1667, 0.5402], ["N", 0.5, 0.5, 0.5402], ["N", 0.6667, 0.8333, 0.5402], ["N", 0.5, 0.0, 0.5402], ["N", 0.6667, 0.3333, 0.5402], ["N", 0.8333, 0.6667, 0.5402], ["N", 0.8333, 0.1667, 0.5402], ["Ga", 0.0, 0.5, 0.4976], ["Ga", 0.1667, 0.8333, 0.4976], ["Ga", 0.0, 0.0, 0.4976], ["Ga", 0.1667, 0.3333, 0.4976], ["Ga", 0.3333, 0.6667, 0.4976], ["Ga", 0.3333, 0.1667, 0.4976], ["Ga", 0.5, 0.5, 0.4976], ["Ga", 0.6667, 0.8333, 0.4976], ["Ga", 0.5, 0.0, 0.4976], ["Ga", 0.6667, 0.3333, 0.4976], ["Ga", 0.8333, 0.6667, 0.4976], ["Ga", 0.8333, 0.1667, 0.4976], ["N", 0.1667, 0.6667, 0.4837], ["N", 0.3333, 1.0, 0.4837], ["N", 0.1667, 0.1667, 0.4837], ["N", 0.3333, 0.5, 0.4837], ["N", 0.5, 0.8333, 0.4837], ["N", 0.5, 0.3333, 0.4837], ["N", 0.6667, 0.6667, 0.4837], ["N", 0.8333, 1.0, 0.4837], ["N", 0.6667, 0.1667, 0.4837], ["N", 0.8333, 0.5, 0.4837], ["N", 0.0, 0.8333, 0.4837], ["N", 1.0, 0.3333, 0.4837], ["Ga", 0.1667, 0.6667, 0.4411], ["Ga", 0.3333, 1.0, 0.4411], ["Ga", 0.1667, 0.1667, 0.4411], ["Ga", 0.3333, 0.5, 0.4411], ["Ga", 0.5, 0.8333, 0.4411], ["Ga", 0.5, 0.3333, 0.4411], ["Ga", 0.6667, 0.6667, 0.4411], ["Ga", 0.8333, 1.0, 0.4411], ["Ga", 0.6667, 0.1667, 0.4411], ["Ga", 0.8333, 0.5, 0.4411], ["Ga", 0.0, 0.8333, 0.4411], ["Ga", 1.0, 0.3333, 0.4411], ["N", 0.0, 0.5, 0.4271], ["N", 0.1667, 0.8333, 0.4271], ["N", 0.0, 0.0, 0.4271], ["N", 0.1667, 0.3333, 0.4271], ["N", 0.3333, 0.6667, 0.4271], ["N", 0.3333, 0.1667, 0.4271], ["N", 0.5, 0.5, 0.4271], ["N", 0.6667, 0.8333, 0.4271], ["N", 0.5, 0.0, 0.4271], ["N", 0.6667, 0.3333, 0.4271], ["N", 0.8333, 0.6667, 0.4271], ["N", 0.8333, 0.1667, 0.4271], ["Ga", 0.0, 0.5, 0.3846], ["Ga", 0.1667, 0.8333, 0.3846], ["Ga", 0.0, 0.0, 0.3846], ["Ga", 0.1667, 0.3333, 0.3846], ["Ga", 0.3333, 0.6667, 0.3846], ["Ga", 0.3333, 0.1667, 0.3846], ["Ga", 0.5, 0.5, 0.3846], ["Ga", 0.6667, 0.8333, 0.3846], ["Ga", 0.5, 0.0, 0.3846], ["Ga", 0.6667, 0.3333, 0.3846], ["Ga", 0.8333, 0.6667, 0.3846], ["Ga", 0.8333, 0.1667, 0.3846], ["N", 0.1667, 0.6667, 0.3706], ["N", 0.3333, 1.0, 0.3706], ["N", 0.1667, 0.1667, 0.3706], ["N", 0.3333, 0.5, 0.3706], ["N", 0.5, 0.8333, 0.3706], ["N", 0.5, 0.3333, 0.3706], ["N", 0.6667, 0.6667, 0.3706], ["N", 0.8333, 1.0, 0.3706], ["N", 0.6667, 0.1667, 0.3706], ["N", 0.8333, 0.5, 0.3706], ["N", 0.0, 0.8333, 0.3706], ["N", 1.0, 0.3333, 0.3706], ["H", 0.3333, 1.0, 0.3484], ["H", 0.1667, 0.1667, 0.3484], ["H", 0.3333, 0.5, 0.3484], ["H", 0.5, 0.8333, 0.3484], ["H", 0.6667, 0.6667, 0.3484], ["H", 0.6667, 0.1667, 0.3484], ["H", 0.8333, 0.5, 0.3484], ["H", 0.0, 0.8333, 0.3484], ["H", 1.0, 0.3333, 0.3484], ["Ga", 0.001, 0.5028, 0.9958], ["Ga", 0.1687, 0.8363, 0.0081], ["Ga", 0.0163, 0.0092, 0.0012], ["Ga", 0.1742, 0.3351, 0.9997], ["Ga", 0.3371, 0.6705, 0.9973], ["Ga", 0.3433, 0.1735, 0.0006], ["Ga", 0.5043, 0.5098, 0.9986], ["Ga", 0.679, 0.838, 0.9981], ["Ga", 0.5005, 0.997, 0.9991], ["Ga", 0.6711, 0.3447, 0.9999], ["Ga", 0.8384, 0.6667, 0.9989], ["Ga", 0.8371, 0.1703, 0.0072], ["N", 0.1686, 0.6672, 0.0127], ["N", 0.3379, 0.0022, 0.0148], ["N", 0.1779, 0.1741, 0.0155], ["N", 0.3357, 0.506, 0.0134], ["N", 0.5074, 0.8342, 0.0125], ["N", 0.5057, 0.3435, 0.0144], ["N", 0.6748, 0.6722, 0.0137], ["N", 0.8432, 0.0053, 0.0138], ["N", 0.6673, 0.1696, 0.0128], ["N", 0.8415, 0.5033, 0.0139], ["N", 0.0013, 0.835, 0.0152], ["N", 0.0053, 0.3389, 0.0128], ["Ga", 0.167, 0.6642, 0.0565], ["Ga", 0.3354, 0.0022, 0.0576], ["Ga", 0.1685, 0.1682, 0.0571], ["Ga", 0.3347, 0.5012, 0.0558], ["Ga", 0.5009, 0.8326, 0.0555], ["Ga", 0.5009, 0.3357, 0.0564], ["Ga", 0.6674, 0.6668, 0.0559], ["Ga", 0.8338, 0.9984, 0.0571], ["Ga", 0.665, 0.1673, 0.0568], ["Ga", 0.8349, 0.5008, 0.0561], ["Ga", 0.9979, 0.8327, 0.0577], ["Ga", 0.003, 0.3364, 0.0566], ["N", 0.0, 0.5, 0.0705], ["N", 0.1667, 0.8333, 0.0705], ["N", 0.0, 0.0, 0.0705], ["N", 0.1667, 0.3333, 0.0705], ["N", 0.3333, 0.6667, 0.0705], ["N", 0.3333, 0.1667, 0.0705], ["N", 0.5, 0.5, 0.0705], ["N", 0.6667, 0.8333, 0.0705], ["N", 0.5, 0.0, 0.0705], ["N", 0.6667, 0.3333, 0.0705], ["N", 0.8333, 0.6667, 0.0705], ["N", 0.8333, 0.1667, 0.0705], ["Ga", 0.0, 0.5, 0.1131], ["Ga", 0.1667, 0.8333, 0.1131], ["Ga", 0.0, 0.0, 0.1131], ["Ga", 0.1667, 0.3333, 0.1131], ["Ga", 0.3333, 0.6667, 0.1131], ["Ga", 0.3333, 0.1667, 0.1131], ["Ga", 0.5, 0.5, 0.1131], ["Ga", 0.6667, 0.8333, 0.1131], ["Ga", 0.5, 0.0, 0.1131], ["Ga", 0.6667, 0.3333, 0.1131], ["Ga", 0.8333, 0.6667, 0.1131], ["Ga", 0.8333, 0.1667, 0.1131], ["N", 0.1667, 0.6667, 0.127], ["N", 0.3333, 1.0, 0.127], ["N", 0.1667, 0.1667, 0.127], ["N", 0.3333, 0.5, 0.127], ["N", 0.5, 0.8333, 0.127], ["N", 0.5, 0.3333, 0.127], ["N", 0.6667, 0.6667, 0.127], ["N", 0.8333, 1.0, 0.127], ["N", 0.6667, 0.1667, 0.127], ["N", 0.8333, 0.5, 0.127], ["N", 0.0, 0.8333, 0.127], ["N", 1.0, 0.3333, 0.127], ["Ga", 0.1667, 0.6667, 0.1696], ["Ga", 0.3333, 1.0, 0.1696], ["Ga", 0.1667, 0.1667, 0.1696], ["Ga", 0.3333, 0.5, 0.1696], ["Ga", 0.5, 0.8333, 0.1696], ["Ga", 0.5, 0.3333, 0.1696], ["Ga", 0.6667, 0.6667, 0.1696], ["Ga", 0.8333, 1.0, 0.1696], ["Ga", 0.6667, 0.1667, 0.1696], ["Ga", 0.8333, 0.5, 0.1696], ["Ga", 0.0, 0.8333, 0.1696], ["Ga", 1.0, 0.3333, 0.1696], ["N", 0.0, 0.5, 0.1835], ["N", 0.1667, 0.8333, 0.1835], ["N", 0.0, 0.0, 0.1835], ["N", 0.1667, 0.3333, 0.1835], ["N", 0.3333, 0.6667, 0.1835], ["N", 0.3333, 0.1667, 0.1835], ["N", 0.5, 0.5, 0.1835], ["N", 0.6667, 0.8333, 0.1835], ["N", 0.5, 0.0, 0.1835], ["N", 0.6667, 0.3333, 0.1835], ["N", 0.8333, 0.6667, 0.1835], ["N", 0.8333, 0.1667, 0.1835], ["Ga", 0.0, 0.5, 0.2261], ["Ga", 0.1667, 0.8333, 0.2261], ["Ga", 0.0, 0.0, 0.2261], ["Ga", 0.1667, 0.3333, 0.2261], ["Ga", 0.3333, 0.6667, 0.2261], ["Ga", 0.3333, 0.1667, 0.2261], ["Ga", 0.5, 0.5, 0.2261], ["Ga", 0.6667, 0.8333, 0.2261], ["Ga", 0.5, 0.0, 0.2261], ["Ga", 0.6667, 0.3333, 0.2261], ["Ga", 0.8333, 0.6667, 0.2261], ["Ga", 0.8333, 0.1667, 0.2261], ["N", 0.1667, 0.6667, 0.24], ["N", 0.3333, 1.0, 0.24], ["N", 0.1667, 0.1667, 0.24], ["N", 0.3333, 0.5, 0.24], ["N", 0.5, 0.8333, 0.24], ["N", 0.5, 0.3333, 0.24], ["N", 0.6667, 0.6667, 0.24], ["N", 0.8333, 1.0, 0.24], ["N", 0.6667, 0.1667, 0.24], ["N", 0.8333, 0.5, 0.24], ["N", 0.0, 0.8333, 0.24], ["N", 1.0, 0.3333, 0.24], ["H", 0.3333, 1.0, 0.2622], ["H", 0.1667, 0.1667, 0.2622], ["H", 0.3333, 0.5, 0.2622], ["H", 0.5, 0.8333, 0.2622], ["H", 0.6667, 0.6667, 0.2622], ["H", 0.6667, 0.1667, 0.2622], ["H", 0.8333, 0.5, 0.2622], ["H", 0.0, 0.8333, 0.2622], ["H", 1.0, 0.3333, 0.2622], ["Tb", 0.8411, 0.3796, 0.7432], ["O", 0.5879, 0.7844, 0.6509], ["O", 0.0646, 0.2044, 0.8203], ["O", 0.3515, 0.2592, 0.6466], ["O", 0.0103, 0.5002, 0.9557], ["Tb", 0.0813, 0.4942, 0.6809], ["Tb", 0.0517, 0.1601, 0.8693], ["O", 0.3625, 0.0536, 0.9052], ["O", 0.7422, 0.6389, 0.8049], ["O", 0.1633, 0.6404, 0.8135], ["O", 0.5305, 0.4415, 0.844], ["O", 0.0575, 0.0152, 0.9037], ["Tb", 0.1283, 0.7328, 0.7396], ["O", 0.4428, 0.3392, 0.9093], ["O", 0.2346, 0.6072, 0.7587], ["Tb", 0.3896, 0.4775, 0.8784], ["Tb", 0.7106, 0.1178, 0.6908], ["N", 0.7103, 0.1157, 0.7476], ["O", 0.1381, 0.7397, 0.9022], ["O", 0.251, 0.9571, 0.7596], ["O", 0.644, 0.8013, 0.8417], ["O", 0.0371, 0.9995, 0.6488], ["Tb", 0.5478, 0.1808, 0.9362], ["Tb", 0.829, 0.746, 0.7598], ["O", 0.833, 0.69, 0.906], ["Tb", 0.4443, 0.1894, 0.6816], ["O", 0.9319, 0.48, 0.6502], ["Tb", 0.9637, 0.6364, 0.8138], ["O", 0.8256, 0.1362, 0.8619], ["O", 0.2551, 0.9897, 0.6981], ["O", 0.1283, 0.1658, 0.7114], ["Tb", 0.2261, 0.1828, 0.9324], ["Tb", 0.7675, 0.708, 0.8616], ["Tb", 0.0052, 0.1483, 0.6732], ["O", 0.5341, 0.8321, 0.7074], ["Tb", 0.1708, 0.439, 0.7956], ["O", 0.0644, 0.0128, 0.9634], ["Tb", 0.1945, 0.6302, 0.8621], ["O", 0.3175, 0.5352, 0.8379], ["O", 0.9485, 0.2916, 0.7046], ["Ta", 0.8097, 0.3134, 0.8664], ["N", 0.8211, 0.6947, 0.6574], ["Ta", 0.3927, 0.6864, 0.7342], ["O", 0.3221, 0.6212, 0.8999], ["O", 0.3731, 0.4339, 0.781], ["Ta", 0.6283, 0.938, 0.7673], ["O", 0.5464, 0.7126, 0.7617], ["O", 0.7081, 0.6311, 0.7232], ["Tb", 0.6264, 0.3483, 0.8133], ["Ta", 0.1841, 0.0508, 0.7325], ["Tb", 0.5038, 0.1339, 0.7539], ["N", 0.5153, 0.0522, 0.6563], ["Tb", 0.8365, 0.0102, 0.8206], ["O", 0.1461, 0.9002, 0.8175], ["Tb", 0.3375, 0.8559, 0.9228], ["O", 0.3798, 0.2134, 0.7315], ["O", 0.4288, 0.8743, 0.7568], ["N", 0.8395, 0.4122, 0.8311], ["O", 0.9627, 0.5668, 0.709], ["O", 0.3769, 0.1771, 0.962], ["Tb", 0.5189, 0.6051, 0.8109], ["O", 0.2464, 0.1447, 0.8553], ["Tb", 0.3302, 0.8844, 0.8051], ["Tb", 0.2163, 0.12, 0.8069], ["Tb", 0.0511, 0.8425, 0.674], ["O", 0.8119, 0.9408, 0.7731], ["Tb", 0.5282, 0.7344, 0.9319], ["O", 0.5849, 0.6358, 0.8979], ["Tb", 0.3963, 0.8267, 0.67], ["O", 0.002, 0.4399, 0.8867], ["O", 0.5304, 0.4315, 0.6864], ["O", 0.541, 0.9113, 0.9057], ["Tb", 0.934, 0.5664, 0.9159], ["O", 0.255, 0.6979, 0.706], ["N", 0.7169, 0.3596, 0.8977], ["O", 0.1909, 0.805, 0.6491], ["O", 0.8333, 0.9945, 0.7025], ["N", 0.6567, 0.2773, 0.7058], ["O", 0.1777, 0.3231, 0.9602], ["O", 0.1488, 0.3472, 0.6518], ["Tb", 0.7064, 0.7822, 0.688], ["O", 0.376, 0.5286, 0.713], ["Tb", 0.6385, 0.5079, 0.9297], ["O", 0.3429, 0.8596, 0.8531], ["Tb", 0.7635, 0.4982, 0.6839], ["O", 0.8564, 0.6706, 0.9594], ["O", 0.933, 0.9313, 0.8506], ["Tb", 0.8997, 0.8659, 0.9363], ["O", 0.5152, 0.5538, 0.9596], ["O", 0.9644, 0.6912, 0.8579], ["O", 0.1863, 0.3224, 0.8997], ["O", 0.1004, 0.0916, 0.7655], ["O", 0.7179, 0.861, 0.9584], ["Tb", 0.573, 0.9535, 0.8597], ["Tb", 0.9492, 0.1486, 0.7433], ["O", 0.9425, 0.6288, 0.7657], ["Tb", 0.5021, 0.4425, 0.7383], ["O", 0.9896, 0.3347, 0.7672], ["Tb", 0.1645, 0.469, 0.931], ["O", 0.6419, 0.3612, 0.7656], ["O", 0.4316, 0.1418, 0.8003], ["O", 0.4861, 0.9889, 0.9597], ["O", 0.676, 0.3658, 0.9605], ["N", 0.6005, 0.9716, 0.8056], ["O", 0.0146, 0.8597, 0.7251], ["Tb", 0.1268, 0.9045, 0.8689], ["O", 0.2999, 0.6161, 0.6505], ["Tb", 0.4596, 0.2243, 0.8726], ["Tb", 0.373, 0.4599, 0.6657], ["O", 0.8301, 0.1455, 0.6503], ["O", 0.3258, 0.6777, 0.9569], ["O", 0.6071, 0.1771, 0.8513]]}, "structure_after_r2scan": {"lattice_angstrom": [[9.567, 5.524, 0.0], [-9.567, 5.524, 0.0], [0.0, 0.0, 45.947]], "sites_fractional": [["Ga", 0.987, 0.4963, 0.6122], ["Ga", 0.1661, 0.8288, 0.6101], ["Ga", 0.9973, 0.9925, 0.6095], ["Ga", 0.1565, 0.3296, 0.6113], ["Ga", 0.3233, 0.6606, 0.6113], ["Ga", 0.3248, 0.1715, 0.6112], ["Ga", 0.5031, 0.4983, 0.6004], ["Ga", 0.6484, 0.8224, 0.6133], ["Ga", 0.4989, 0.0121, 0.6156], ["Ga", 0.6675, 0.3317, 0.6034], ["Ga", 0.8289, 0.6714, 0.6166], ["Ga", 0.828, 0.1599, 0.6116], ["N", 0.1579, 0.6573, 0.5962], ["N", 0.33, 0.0054, 0.5979], ["N", 0.1586, 0.167, 0.5959], ["N", 0.3311, 0.4949, 0.5974], ["N", 0.4887, 0.8351, 0.5983], ["N", 0.4993, 0.329, 0.5943], ["N", 0.6665, 0.6684, 0.5962], ["N", 0.824, 0.9884, 0.598], ["N", 0.6657, 0.1645, 0.5961], ["N", 0.827, 0.5052, 0.5967], ["N", 0.9969, 0.8263, 0.5968], ["N", 0.9928, 0.3315, 0.5971], ["Ga", 0.1651, 0.6654, 0.5544], ["Ga", 0.3335, 0.0005, 0.5554], ["Ga", 0.1653, 0.1665, 0.5541], ["Ga", 0.3301, 0.4996, 0.5536], ["Ga", 0.4986, 0.8345, 0.5557], ["Ga", 0.499, 0.3304, 0.5519], ["Ga", 0.6712, 0.6711, 0.5538], ["Ga", 0.832, 0.998, 0.5553], ["Ga", 0.6663, 0.1637, 0.5537], ["Ga", 0.835, 0.5036, 0.5542], ["Ga", 0.9997, 0.8319, 0.5548], ["Ga", 0.9986, 0.3333, 0.5549], ["N", 0.0, 0.5, 0.5402], ["N", 0.1667, 0.8333, 0.5402], ["N", 0.0, 0.0, 0.5402], ["N", 0.1667, 0.3333, 0.5402], ["N", 0.3333, 0.6667, 0.5402], ["N", 0.3333, 0.1667, 0.5402], ["N", 0.5, 0.5, 0.5402], ["N", 0.6667, 0.8333, 0.5402], ["N", 0.5, 0.0, 0.5402], ["N", 0.6667, 0.3333, 0.5402], ["N", 0.8333, 0.6667, 0.5402], ["N", 0.8333, 0.1667, 0.5402], ["Ga", 0.0, 0.5, 0.4976], ["Ga", 0.1667, 0.8333, 0.4976], ["Ga", 0.0, 0.0, 0.4976], ["Ga", 0.1667, 0.3333, 0.4976], ["Ga", 0.3333, 0.6667, 0.4976], ["Ga", 0.3333, 0.1667, 0.4976], ["Ga", 0.5, 0.5, 0.4976], ["Ga", 0.6667, 0.8333, 0.4976], ["Ga", 0.5, 0.0, 0.4976], ["Ga", 0.6667, 0.3333, 0.4976], ["Ga", 0.8333, 0.6667, 0.4976], ["Ga", 0.8333, 0.1667, 0.4976], ["N", 0.1667, 0.6667, 0.4837], ["N", 0.3333, 1.0, 0.4837], ["N", 0.1667, 0.1667, 0.4837], ["N", 0.3333, 0.5, 0.4837], ["N", 0.5, 0.8333, 0.4837], ["N", 0.5, 0.3333, 0.4837], ["N", 0.6667, 0.6667, 0.4837], ["N", 0.8333, 1.0, 0.4837], ["N", 0.6667, 0.1667, 0.4837], ["N", 0.8333, 0.5, 0.4837], ["N", 0.0, 0.8333, 0.4837], ["N", 1.0, 0.3333, 0.4837], ["Ga", 0.1667, 0.6667, 0.4411], ["Ga", 0.3333, 1.0, 0.4411], ["Ga", 0.1667, 0.1667, 0.4411], ["Ga", 0.3333, 0.5, 0.4411], ["Ga", 0.5, 0.8333, 0.4411], ["Ga", 0.5, 0.3333, 0.4411], ["Ga", 0.6667, 0.6667, 0.4411], ["Ga", 0.8333, 1.0, 0.4411], ["Ga", 0.6667, 0.1667, 0.4411], ["Ga", 0.8333, 0.5, 0.4411], ["Ga", 0.0, 0.8333, 0.4411], ["Ga", 1.0, 0.3333, 0.4411], ["N", 0.0, 0.5, 0.4271], ["N", 0.1667, 0.8333, 0.4271], ["N", 0.0, 0.0, 0.4271], ["N", 0.1667, 0.3333, 0.4271], ["N", 0.3333, 0.6667, 0.4271], ["N", 0.3333, 0.1667, 0.4271], ["N", 0.5, 0.5, 0.4271], ["N", 0.6667, 0.8333, 0.4271], ["N", 0.5, 0.0, 0.4271], ["N", 0.6667, 0.3333, 0.4271], ["N", 0.8333, 0.6667, 0.4271], ["N", 0.8333, 0.1667, 0.4271], ["Ga", 0.0, 0.5, 0.3846], ["Ga", 0.1667, 0.8333, 0.3846], ["Ga", 0.0, 0.0, 0.3846], ["Ga", 0.1667, 0.3333, 0.3846], ["Ga", 0.3333, 0.6667, 0.3846], ["Ga", 0.3333, 0.1667, 0.3846], ["Ga", 0.5, 0.5, 0.3846], ["Ga", 0.6667, 0.8333, 0.3846], ["Ga", 0.5, 0.0, 0.3846], ["Ga", 0.6667, 0.3333, 0.3846], ["Ga", 0.8333, 0.6667, 0.3846], ["Ga", 0.8333, 0.1667, 0.3846], ["N", 0.1667, 0.6667, 0.3706], ["N", 0.3333, 1.0, 0.3706], ["N", 0.1667, 0.1667, 0.3706], ["N", 0.3333, 0.5, 0.3706], ["N", 0.5, 0.8333, 0.3706], ["N", 0.5, 0.3333, 0.3706], ["N", 0.6667, 0.6667, 0.3706], ["N", 0.8333, 1.0, 0.3706], ["N", 0.6667, 0.1667, 0.3706], ["N", 0.8333, 0.5, 0.3706], ["N", 0.0, 0.8333, 0.3706], ["N", 1.0, 0.3333, 0.3706], ["H", 0.3333, 1.0, 0.3484], ["H", 0.1667, 0.1667, 0.3484], ["H", 0.3333, 0.5, 0.3484], ["H", 0.5, 0.8333, 0.3484], ["H", 0.6667, 0.6667, 0.3484], ["H", 0.6667, 0.1667, 0.3484], ["H", 0.8333, 0.5, 0.3484], ["H", 0.0, 0.8333, 0.3484], ["H", 1.0, 0.3333, 0.3484], ["Ga", 0.9998, 0.5016, 0.9959], ["Ga", 0.1679, 0.8364, 0.0071], ["Ga", 0.0166, 0.0075, 0.0009], ["Ga", 0.1736, 0.3337, 0.9995], ["Ga", 0.3362, 0.6692, 0.9974], ["Ga", 0.3435, 0.1728, 0.0004], ["Ga", 0.5036, 0.5085, 0.9989], ["Ga", 0.6786, 0.8374, 0.9985], ["Ga", 0.4994, 0.9956, 0.9989], ["Ga", 0.6709, 0.3431, 0.9998], ["Ga", 0.8372, 0.6658, 0.9993], ["Ga", 0.8371, 0.1698, 0.0069], ["N", 0.1681, 0.6673, 0.0127], ["N", 0.3375, 0.0014, 0.0149], ["N", 0.1776, 0.1729, 0.0154], ["N", 0.3348, 0.5046, 0.0135], ["N", 0.5069, 0.8332, 0.0127], ["N", 0.5061, 0.343, 0.0145], ["N", 0.6739, 0.6715, 0.0141], ["N", 0.844, 0.0053, 0.0138], ["N", 0.667, 0.1681, 0.013], ["N", 0.8407, 0.5022, 0.0141], ["N", 0.0008, 0.8339, 0.0154], ["N", 0.0052, 0.3381, 0.013], ["Ga", 0.1668, 0.6646, 0.0561], ["Ga", 0.335, 0.0018, 0.0573], ["Ga", 0.1686, 0.1681, 0.0568], ["Ga", 0.3343, 0.5009, 0.0557], ["Ga", 0.5007, 0.8324, 0.0554], ["Ga", 0.5009, 0.3357, 0.0562], ["Ga", 0.6672, 0.6667, 0.0559], ["Ga", 0.8341, 0.9985, 0.0569], ["Ga", 0.6648, 0.1671, 0.0565], ["Ga", 0.8347, 0.5007, 0.056], ["Ga", 0.998, 0.8325, 0.0575], ["Ga", 0.003, 0.3363, 0.0564], ["N", 0.0, 0.5, 0.0705], ["N", 0.1667, 0.8333, 0.0705], ["N", 0.0, 0.0, 0.0705], ["N", 0.1667, 0.3333, 0.0705], ["N", 0.3333, 0.6667, 0.0705], ["N", 0.3333, 0.1667, 0.0705], ["N", 0.5, 0.5, 0.0705], ["N", 0.6667, 0.8333, 0.0705], ["N", 0.5, 0.0, 0.0705], ["N", 0.6667, 0.3333, 0.0705], ["N", 0.8333, 0.6667, 0.0705], ["N", 0.8333, 0.1667, 0.0705], ["Ga", 0.0, 0.5, 0.1131], ["Ga", 0.1667, 0.8333, 0.1131], ["Ga", 0.0, 0.0, 0.1131], ["Ga", 0.1667, 0.3333, 0.1131], ["Ga", 0.3333, 0.6667, 0.1131], ["Ga", 0.3333, 0.1667, 0.1131], ["Ga", 0.5, 0.5, 0.1131], ["Ga", 0.6667, 0.8333, 0.1131], ["Ga", 0.5, 0.0, 0.1131], ["Ga", 0.6667, 0.3333, 0.1131], ["Ga", 0.8333, 0.6667, 0.1131], ["Ga", 0.8333, 0.1667, 0.1131], ["N", 0.1667, 0.6667, 0.127], ["N", 0.3333, 1.0, 0.127], ["N", 0.1667, 0.1667, 0.127], ["N", 0.3333, 0.5, 0.127], ["N", 0.5, 0.8333, 0.127], ["N", 0.5, 0.3333, 0.127], ["N", 0.6667, 0.6667, 0.127], ["N", 0.8333, 1.0, 0.127], ["N", 0.6667, 0.1667, 0.127], ["N", 0.8333, 0.5, 0.127], ["N", 0.0, 0.8333, 0.127], ["N", 1.0, 0.3333, 0.127], ["Ga", 0.1667, 0.6667, 0.1696], ["Ga", 0.3333, 1.0, 0.1696], ["Ga", 0.1667, 0.1667, 0.1696], ["Ga", 0.3333, 0.5, 0.1696], ["Ga", 0.5, 0.8333, 0.1696], ["Ga", 0.5, 0.3333, 0.1696], ["Ga", 0.6667, 0.6667, 0.1696], ["Ga", 0.8333, 1.0, 0.1696], ["Ga", 0.6667, 0.1667, 0.1696], ["Ga", 0.8333, 0.5, 0.1696], ["Ga", 0.0, 0.8333, 0.1696], ["Ga", 1.0, 0.3333, 0.1696], ["N", 0.0, 0.5, 0.1835], ["N", 0.1667, 0.8333, 0.1835], ["N", 0.0, 0.0, 0.1835], ["N", 0.1667, 0.3333, 0.1835], ["N", 0.3333, 0.6667, 0.1835], ["N", 0.3333, 0.1667, 0.1835], ["N", 0.5, 0.5, 0.1835], ["N", 0.6667, 0.8333, 0.1835], ["N", 0.5, 0.0, 0.1835], ["N", 0.6667, 0.3333, 0.1835], ["N", 0.8333, 0.6667, 0.1835], ["N", 0.8333, 0.1667, 0.1835], ["Ga", 0.0, 0.5, 0.2261], ["Ga", 0.1667, 0.8333, 0.2261], ["Ga", 0.0, 0.0, 0.2261], ["Ga", 0.1667, 0.3333, 0.2261], ["Ga", 0.3333, 0.6667, 0.2261], ["Ga", 0.3333, 0.1667, 0.2261], ["Ga", 0.5, 0.5, 0.2261], ["Ga", 0.6667, 0.8333, 0.2261], ["Ga", 0.5, 0.0, 0.2261], ["Ga", 0.6667, 0.3333, 0.2261], ["Ga", 0.8333, 0.6667, 0.2261], ["Ga", 0.8333, 0.1667, 0.2261], ["N", 0.1667, 0.6667, 0.24], ["N", 0.3333, 1.0, 0.24], ["N", 0.1667, 0.1667, 0.24], ["N", 0.3333, 0.5, 0.24], ["N", 0.5, 0.8333, 0.24], ["N", 0.5, 0.3333, 0.24], ["N", 0.6667, 0.6667, 0.24], ["N", 0.8333, 1.0, 0.24], ["N", 0.6667, 0.1667, 0.24], ["N", 0.8333, 0.5, 0.24], ["N", 0.0, 0.8333, 0.24], ["N", 1.0, 0.3333, 0.24], ["H", 0.3333, 1.0, 0.2622], ["H", 0.1667, 0.1667, 0.2622], ["H", 0.3333, 0.5, 0.2622], ["H", 0.5, 0.8333, 0.2622], ["H", 0.6667, 0.6667, 0.2622], ["H", 0.6667, 0.1667, 0.2622], ["H", 0.8333, 0.5, 0.2622], ["H", 0.0, 0.8333, 0.2622], ["H", 1.0, 0.3333, 0.2622], ["Tb", 0.8424, 0.3704, 0.7437], ["O", 0.5725, 0.7508, 0.6496], ["O", 0.0637, 0.1961, 0.8202], ["O", 0.3559, 0.2615, 0.6462], ["O", 0.0063, 0.4935, 0.9562], ["Tb", 0.0785, 0.4841, 0.6815], ["Tb", 0.0506, 0.1571, 0.8692], ["O", 0.3557, 0.05, 0.9053], ["O", 0.7384, 0.6235, 0.8049], ["O", 0.1698, 0.6409, 0.8126], ["O", 0.5361, 0.4466, 0.8452], ["O", 0.0561, 0.0125, 0.9038], ["Tb", 0.1313, 0.7241, 0.7413], ["O", 0.4465, 0.3337, 0.9095], ["O", 0.2289, 0.5809, 0.7579], ["Tb", 0.391, 0.4745, 0.8787], ["Tb", 0.7022, 0.1046, 0.6912], ["N", 0.7019, 0.0967, 0.7474], ["O", 0.1368, 0.7304, 0.9031], ["O", 0.2554, 0.9535, 0.7623], ["O", 0.6452, 0.7913, 0.8423], ["O", 0.042, 0.9987, 0.6483], ["Tb", 0.5485, 0.1775, 0.9353], ["Tb", 0.8274, 0.7322, 0.7596], ["O", 0.8348, 0.6859, 0.9063], ["Tb", 0.4398, 0.1841, 0.6823], ["O", 0.9282, 0.4709, 0.6503], ["Tb", 0.9679, 0.6334, 0.8142], ["O", 0.8267, 0.1282, 0.8611], ["O", 0.2614, 0.9691, 0.7006], ["O", 0.1204, 0.1404, 0.7112], ["Tb", 0.2287, 0.1789, 0.9317], ["Tb", 0.7642, 0.6929, 0.8616], ["Tb", 0.0036, 0.1437, 0.6732], ["O", 0.5257, 0.8223, 0.7067], ["Tb", 0.1673, 0.4227, 0.7959], ["O", 0.0678, 0.0036, 0.9637], ["Tb", 0.1901, 0.6234, 0.8621], ["O", 0.3146, 0.5278, 0.8382], ["O", 0.944, 0.2772, 0.7051], ["Ta", 0.806, 0.3039, 0.8659], ["N", 0.8196, 0.6893, 0.6571], ["Ta", 0.3865, 0.6715, 0.7338], ["O", 0.3247, 0.6211, 0.9001], ["O", 0.3692, 0.4149, 0.7826], ["Ta", 0.6193, 0.9196, 0.7671], ["O", 0.5419, 0.6924, 0.7602], ["O", 0.7106, 0.6195, 0.7224], ["Tb", 0.6294, 0.3565, 0.8124], ["Ta", 0.1837, 0.0379, 0.7339], ["Tb", 0.5048, 0.1275, 0.7546], ["N", 0.5119, 0.0492, 0.6557], ["Tb", 0.8372, 0.9985, 0.8203], ["O", 0.1464, 0.8952, 0.819], ["Tb", 0.3394, 0.8531, 0.9215], ["O", 0.3752, 0.2042, 0.7321], ["O", 0.4169, 0.85, 0.7572], ["N", 0.8389, 0.4081, 0.8312], ["O", 0.9589, 0.553, 0.71], ["O", 0.3814, 0.1783, 0.9623], ["Tb", 0.5161, 0.6012, 0.8109], ["O", 0.2465, 0.1444, 0.8555], ["Tb", 0.332, 0.8786, 0.806], ["Tb", 0.2205, 0.1166, 0.8068], ["Tb", 0.0425, 0.8397, 0.6755], ["O", 0.8026, 0.9233, 0.7728], ["Tb", 0.527, 0.7324, 0.9324], ["O", 0.587, 0.6339, 0.899], ["Tb", 0.3758, 0.8261, 0.6718], ["O", 0.0014, 0.4283, 0.8865], ["O", 0.5296, 0.4266, 0.6865], ["O", 0.5486, 0.914, 0.9063], ["Tb", 0.9313, 0.5578, 0.915], ["O", 0.2454, 0.6818, 0.7068], ["N", 0.7164, 0.3537, 0.897], ["O", 0.1792, 0.804, 0.6491], ["O", 0.8294, 0.9778, 0.7014], ["N", 0.6509, 0.2663, 0.7063], ["O", 0.1742, 0.317, 0.9603], ["O", 0.1522, 0.3452, 0.652], ["Tb", 0.6942, 0.7659, 0.6883], ["O", 0.3731, 0.5175, 0.7116], ["Tb", 0.6404, 0.5053, 0.9302], ["O", 0.3421, 0.8549, 0.8552], ["Tb", 0.7618, 0.4889, 0.6845], ["O", 0.8531, 0.6687, 0.9601], ["O", 0.9324, 0.9206, 0.8513], ["Tb", 0.8975, 0.8634, 0.9359], ["O", 0.5143, 0.5503, 0.9602], ["O", 0.9695, 0.6804, 0.8594], ["O", 0.1892, 0.3195, 0.9002], ["O", 0.0922, 0.0725, 0.7661], ["O", 0.7183, 0.8614, 0.9591], ["Tb", 0.5754, 0.9453, 0.8596], ["Tb", 0.941, 0.1288, 0.7432], ["O", 0.9404, 0.6138, 0.7661], ["Tb", 0.5013, 0.4347, 0.7383], ["O", 0.9826, 0.3143, 0.7677], ["Tb", 0.1626, 0.4656, 0.9308], ["O", 0.6418, 0.3568, 0.7649], ["O", 0.4379, 0.1434, 0.8021], ["O", 0.4837, 0.9843, 0.9598], ["O", 0.6791, 0.3615, 0.9606], ["N", 0.5901, 0.9502, 0.8054], ["O", 0.0166, 0.8461, 0.7268], ["Tb", 0.1266, 0.9005, 0.8695], ["O", 0.2884, 0.618, 0.6505], ["Tb", 0.4611, 0.2197, 0.8715], ["Tb", 0.3823, 0.47, 0.6641], ["O", 0.8253, 0.1364, 0.6502], ["O", 0.3236, 0.6729, 0.9573], ["O", 0.6093, 0.1659, 0.8521]]}, "definitions": "The barrier for holes is the channel's valence edge less the insulator's, and that for electrons is the insulator's conduction edge less the channel's. By our own rule, the glass's valence edge passes over one filled level for every 20 anions, which in oxides usually puts it 0.2 to 0.7 eV under the highest, and with nitrogen can put it further. Its conduction edge passes over up to as many empty levels that are spread over fewer than ten atoms.", "run_times": ["r²SCAN and HSE06 on the channel's crystal in our DFT code (4 atoms): 11 s on 16 vCPUs (Intel Xeon).", "melt, quench and vibrations of the glass with PET-MAD, 6 runs (101 atoms): 936 to 1,481 s each on 4 vCPUs (AMD EPYC, Intel Xeon).", "r²SCAN relaxation of the glass in our DFT code, 6 runs (101 atoms): 205 to 539 s each on 16 vCPUs (AMD EPYC, Intel Xeon).", "levels of the glass in our DFT code, once with HSE06 and twice with dielectric-dependent PBE0, 6 runs (101 atoms): 246 to 624 s each on 16 vCPUs (AMD EPYC, Intel Xeon).", "melt and quench of the insulator on the channel with PET-MAD, 10 runs (280 atoms): 684 to 1,571 s each on 16 vCPUs (AMD EPYC, Intel Xeon).", "r²SCAN relaxation of the stack in our DFT code, 10 runs (370 atoms): 398 to 1,507 s each on 16 vCPUs (AMD EPYC, Intel Xeon)."]}